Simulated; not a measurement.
{"formula": "GaAs", "space_group": "F-43m", "property": "point defect", "of": {"defect": "Cu on Ga's site"}, "method": {"name": "HSE06 supercell at one k-point, with the atoms relaxed from where r²SCAN left them after a search in PBEsol, and corrected for its size, with r²SCAN's changes of energy in a larger supercell of 128 atoms", "program": "VASP 6.6.1, with our DFT code for the band gap and the permittivities, our DFT code for the step to the valence-band top, and pydefect 0.10.1 for the correction", "known_error": "This sort of defect wasn't checked systematically, but donors' levels deeper than 0.1 eV were 0.3 eV from measured ones on average, and anion vacancies' 0.5 eV; those tests had no larger supercell and no relaxation in the hybrid. This method failed a later check on 3d metals on a host atom's site, though it would have passed without the cases in Ge. It missed 10 of 29 measured levels, and we allowed at most a fifth. With each missed one put at a band edge, it was off by 22% of the gap on average, and a guess of mid-gap by 22%. That leaves out 16 more, which it hadn't settled or hadn't been run for. Of the 14 in hosts other than Ge it missed 1, and was off by 9%, against that guess's 22%. Any check of this hybrid's levels against measurement, here or in the notes, used r²SCAN's step from the supercell's highest filled level to the valence-band top. None was repeated with the hybrid's own step, which is used here. That step is calculated in our DFT code, and is taken to be the same in VASP."}, "notes": ["Only the nearest neighbours are listed, so longer bonds may be left out."], "caution": "Some of these results are doubtful; see the notes after them.", "structure": {"cell": {"a": 5.666}, "sites": [["Ga", "4a", 0, 0, 0], ["As", "4c", 0.25, 0.25, 0.25]], "relaxed_in": "r²SCAN", "starting_structure": "a measured one from the Crystallography Open Database"}, "values": {"host_band_gap_eV": 1.35, "stable_charges": [0, -1, -2], "further_charges_may_be_stable": true, "transition_levels": [{"charges": "0/-1", "above_valence_band_eV": null, "below_conduction_band_eV": null}, {"charges": "-1/-2", "above_valence_band_eV": null, "below_conduction_band_eV": null}]}, "ground_state": {"method": "r²SCAN", "program": "our DFT code", "energy_above_hull_meV_per_atom": 0, "magnetic_order": "none"}, "notes_on_the_results": {"notes": ["Charges from 0 to −4 were calculated, in a supercell of 54 atoms whose images lie 12.0 Å apart. There, at one mean-value k-point, away from Γ, VASP relaxed 13 defect structures with PBEsol, and then, with r²SCAN, the best at each charge that the defect held. A relaxation stops, often at its first step in the second functional, once it is predicted to gain under 4 meV more in the first or 8 meV in the second, and that gain is counted. One that runs out of steps may have up to 50 meV left. The size correction (after Kumagai and Oba) uses a static permittivity of 13.6.", "VASP then relaxed the perfect cell and three of the defect's structures in HSE06, on the same lattice. The perfect cell's atoms hardly moved. The valence-band top is the perfect cell's highest level, moved by HSE06's own step from its k-point to the true top, and the gap of 1.4 eV is HSE06's by our DFT code. The step from the perfect cell's highest filled level to the valence-band top is 0.21 eV, by two HSE06 runs in our DFT code on r²SCAN's structures: the perfect supercell at its one k-point, and the crystal's own cell on a k-mesh. Having only one k-point shifts that level, usually downwards through the exact exchange, and counting the step from it cancels that error.", "A carrier is widely spread in the hybrid. In so small a cell its exchange with itself and the size correction then make its level too deep, so that isn't settled. In our tests such acceptors came out 0.15 to 0.35 eV deeper than measured.", "With r²SCAN, VASP also relaxed the states that are stable or nearly so in a larger supercell, of 128 atoms whose images lie 16.0 Å apart, and corrected them likewise. That changed their energies by +0.13 eV at 0, +0.08 eV at −1 and −0.01 eV at −2. HSE06 wasn't run in that cell, and its energies at those charges are given the same changes.", "As the Fermi level rises through the gap, the defect's charge goes from 0 to −1, then −2. (0/−1) isn't settled, and came out 0.22 eV above the valence-band top and 1.13 eV below the conduction-band bottom. (−1/−2) isn't settled, and came out 0.63 eV above the valence-band top and 0.72 eV below the conduction-band bottom. No positive state was found to be stable in the gap.", "Counting from the valence-band top, the study from r²SCAN's energies, in the same gap, has (0/−1) at 0.20 eV; (−1/−2) at 0.56 eV.", "At a charge of −2, it has 4 As at 2.36 Å, where Ga had 4 As at 2.45 Å. At a charge of −1, with one unpaired electron and 58% of the atoms' spin on one Cu and two As, it has 4 As at 2.36 to 2.39 Å, where Ga had 4 As at 2.45 Å. At a charge of 0, it has 4 As at 2.35 to 2.40 Å, where Ga had 4 As at 2.45 Å.", "The defect's own relaxation in HSE06 gained 0.01 eV at 0, 0.01 eV at −1 and 0.01 eV at −2. At a charge of 0 a carrier has a wide orbital, which in so small a cell gains up to 0.11 eV too much by exchange with itself, so it may be bound that much less.", "The following capture's numbers are only for information, and aren't settled, since its level isn't. At a charge of −1 the defect can capture an electron from the conduction-band bottom, which frees 0.72 eV. The atoms then move, by 1.5 amu^½ Å in mass-weighted distance, and give 0.13 eV to phonons, so the emission peaks at 0.59 eV. Of that relaxation, 0.03 eV is the correction for the cell's size, mostly for the ions' polarisation beyond it. The motion and its forces are only those within the cell. By the forces that set off that motion, the phonons' mean energy is 25 meV, and so the Huang–Rhys factor is 5.1. That makes the band 0.13 eV wide at half its height in the cold, and 0.20 eV at 300 K. The two states' parabolas cross 0.68 eV up, which is the classical barrier to capture without light. Any error in HSE06's gap passes into these energies.", "Where Cu has a partly filled d or f shell, its levels are less sure, since its starting structures and spins are r²SCAN's, and a hybrid too can misplace such a shell. No run was made at a positive charge, since the search stops where PBEsol shows no level of the defect's own for more holes, so such a state isn't ruled out.", "The remaining notes are on the crystal's structure and ground state.", "At its size, the gap in r²SCAN is typically 20 to 40% too narrow, by our tests, and can be under half the real one."]}, "run_times": {"this_property": ["Our DFT code, r²SCAN single point (2 atoms, 6×6×6 k-mesh): 3 s on 4 vCPUs (AMD EPYC).", "Our DFT code, HSE06 single point with band energies (2 atoms, 7×7×7 k-mesh, bands at 1 k-point): 8 s on 16 vCPUs (AMD EPYC).", "Our DFT code, r²SCAN single point with band energies (2 atoms, 7×7×7 k-mesh, bands at 4 k-points): 4 s on 4 vCPUs (AMD EPYC).", "Our DFT code, r²SCAN DFPT Γ-point phonons, permittivity and Born charges with their ground state (2 atoms, 8×8×8 k-mesh, 8×8×8 k-mesh for the density and further k-points of its own for the field's response): 16 s on 4 vCPUs (Intel Xeon).", "pydefect, finite-size charge corrections, 21 runs: 2 to 4 s each on 4 vCPUs, summing to 63 s.", "Our DFT code, HSE06 single point of the perfect supercell for the step to the valence-band top (54 atoms, 1 k-point): 38 s on 16 vCPUs (Intel Xeon).", "Our DFT code, HSE06 single point with band edges for the step to the valence-band top (2 atoms, 576 k-points): 17 s on 16 vCPUs (Intel Xeon).", "Its runs, timed or not, include those on the perfect crystal, and the semilocal search for the defect's structures."]}}